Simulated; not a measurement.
{"formula": "Nb5VRu4", "space_group": "C2/m", "property": "plasma frequency and Fermi velocity", "method": {"name": "r²SCAN", "program": "The DFT code and BoltzTraP2 26.3.1", "known_error": "In our tests on 28 metals, its plasma frequencies missed the measured ones by 13% in the median and were mostly too high, most of all in the magnets Fe and FeSn, at 1.7 and 2.6 times the measured."}, "notes": ["BoltzTraP2 interpolated the bands from 7754 irreducible k-points. The sums over the Fermi surface are at 300 K, without spin–orbit coupling. The plasma frequency is Drude's, unscreened. All electrons are taken to have one mean free path λ, which isn't calculated. Correlations that make electrons heavier are left out.", "These are the figures of the magnetic order that is given, and can change much with that order.", "The remaining notes are on the crystal's structure and ground state.", "r²SCAN can give a metal moments that are too large, or that the real one lacks, and can choose the wrong order."], "values": {"plasma_frequency_eV": 3.51, "rms_fermi_velocity_1e5_m_per_s": 3.36, "resistivity_times_mean_free_path_1e-16_ohm_m2": 15.0, "lowest_plasma_frequency_eV": 2.46, "highest_plasma_frequency_eV": 4.79, "resistivity_times_mean_free_path_along_best_axis_1e-16_ohm_m2": 7.88, "resistivity_times_mean_free_path_along_worst_axis_1e-16_ohm_m2": 33.6}, "structure": {"cell": {"a": 13.417, "b": 4.457, "c": 5.467, "beta": 105.9}, "sites": [["Nb", "2a", 0, 0, 0], ["Nb", "4i", 0.1967, 0, 0.2989], ["Nb", "4i", 0.403, 0, 0.1121], ["V", "2c", 0, 0, 0.5], ["Ru", "4i", 0.2025, 0, 0.7999], ["Ru", "4i", 0.3979, 0, 0.5923]], "relaxed_in": "r²SCAN", "starting_structure": "a calculated one from the Alexandria database"}, "ground_state": {"method": "r²SCAN", "program": "dft", "energy_above_hull_meV_per_atom": 41, "magnetic_order": "antiferromagnetic"}, "notes_on_the_results": {"notes": ["The plasma frequency is 4.79 eV along c, 2.83 along b and 2.46 normal to the bc plane, with a root mean square of 3.51. On their own k-mesh, these sums have 0.66 states per eV and atom at the Fermi level.", "The resistivity times λ is 7.88 × 10⁻¹⁶ Ω m² along c, 23.0 along b and 33.6 normal to the bc plane, with a harmonic mean of 15.0."]}, "run_times": {"this_property": ["r²SCAN single point with band energies, 50 runs (20 atoms, 336 k-points, spin-polarised): from 1.9 min to 3.1 min (both of those: bands at 298 k-points) on 16 vCPUs (AMD EPYC), summing to 2.1 h.", "BoltzTraP2, band interpolation and Boltzmann transport, 4 runs (20 atoms, 32 bands): from 10 s (136 irreducible k-points) to 61 s (2,653 irreducible k-points) on 4 vCPUs (AMD EPYC), summing to 1.7 min.", "BoltzTraP2, band interpolation and Boltzmann transport (20 atoms, 32 bands, 7,754 irreducible k-points): 2.6 min on 32 vCPUs (Intel Xeon).", "Together these used 34 vCPU-hours."]}}